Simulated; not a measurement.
{"formula": "V3CoNi2", "space_group": "P4/mmm", "property": "magnetic ground state among collinear orders", "method": {"name": "r²SCAN", "program": "dft", "known_error": "On metals of V to Ni other than oxides and halides in our tests, it told rightly whether a magnet has a net moment or is an antiferromagnet in 82 of 96, made strong magnets' net moments 14% too large on average, and gave moments to 13 of 22 that have no magnetic order. Its competing phases and elements may have used any of our builds. Put on one zero, their energies agreed within 0.13 meV per atom in nine of ten, but about one magnetic run in fifty ended in another state."}, "notes": ["The moments are spins alone, and a site's is that within a sphere whose radius is about 0.4 of its atom's shortest bond.", "r²SCAN puts the magnetic metals Cr, Fe and Co too low in energy beside many of their compounds, so one that has been made can seem unstable, most of all where that element is among its competing phases.", "Plain r²SCAN's moments in the antiferromagnetic metals that we tested were about right where the measured ones are large, but 1 to 2 μB too high where those are about 2 μB or less. Plain r²SCAN also gives moments, small or large, to many metals that have no magnetic order."], "caution": "Some of these results are doubtful; see the notes after them.", "values": {"magnetic_order": "antiferromagnetic", "kind_of_order_is_decided_in_this_method": true, "net_moment_μB_per_formula_unit": 0.0, "site_moments_μB": {"Co": [0.93, -0.93], "Ni": [0.06, -0.06]}, "list_of_orders": [{"order": "the ground state's order (spins opposed in all of the Co–Co pairs at 2.52 Å)", "energy_meV_per_magnetic_atom": -11.8}, {"order": "no moments", "energy_meV_per_magnetic_atom": 0}]}, "structure": {"cell": {"a": 2.527, "c": 10.897}, "sites": [["V", "1a", 0, 0, 0], ["V", "2g", 0, 0, 0.3388], ["Co", "1d", 0.5, 0.5, 0.5], ["Ni", "2h", 0.5, 0.5, 0.168]], "relaxed_in": "r²SCAN", "starting_structure": "a calculated one from the Alexandria database"}, "ground_state": {"method": "r²SCAN", "program": "dft", "energy_above_hull_meV_per_atom": 59}, "notes_on_the_results": {"notes": ["By their coarse meshes of k-points, the list's energies can be several meV off.", "Spins are opposed in all of the Co–Co pairs at 2.53 Å and in none at 3.57 Å. The spins form alternating (111) layers, 1.8 Å apart.", "This is the lowest state found from ten collinear starts. The list's distances and energies, per Co, are from rougher runs with fewer k-points, on the structure relaxed from parallel spins. With the two compared states relaxed and with the full k-points, this state lies 13.1 meV per Co below the state without moments."]}}